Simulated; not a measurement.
{"fragment": "SiHI", "formula": "SiHI", "face": "tetragonal MoSi₂(110)", "about": "Part of a network of reactions for the thermal atomic layer deposition of MoSi2 on itself. The slab was cut from the crystal at rev-vdW-DF2's lattice (a = 3.215, c = 7.867 Å), and is 6.8 Å thick, with its lowest 50% of atoms held and Mo and Si outermost. In rev-vdW-DF2 its surface energy is 8% above that of the lowest face that was tried, (112), at chemical potentials midway between those of the film's equilibria with its two neighbouring solids. In rev-vdW-DF2's tests of this slab with Cl, CO and an adatom, a finer k-mesh than the energies' moved an energy of adsorption by up to 0.005 eV (0.2%), a wider cell (where the site was the same) by 0.007 eV (0.3%), and more held layers by 0.04 eV (2.1%), where the percentages are of those energies' mean size. The film is taken to be this form of the crystal, though it may grow in another, or be amorphous.", "method": "Plane-wave PAW DFT. rev-vdW-DF2 made the structures and vibrations, from starts that learned potentials proposed, and r²SCAN+rVV10, optB88-vdW and RPBE are single points on those structures. optB88-vdW is close kin to rev-vdW-DF2, so their agreement shows little, and RPBE has no dispersion, so it binds large fragments too weakly. A star marks what is adsorbed. Each fragment is alone in its cell on a clean face, where a film that grows is crowded and rough. Energies are electronic, with no zero-point energy unless they say so. The slab is Mo28Si56, with its lowest 42 atoms held, in a cell of 1.25 nm² by 22.5 Å, with a dipole correction. Its k-mesh is 2×2 shifted for structures and 3×3 for energies, which are extrapolated from a Gaussian smearing of 0.2 eV. Each energy had a search for lower electronic states. rev-vdW-DF2's also tested for a magnet, and the other methods have spin only where it found one. Free molecules and solids were relaxed in rev-vdW-DF2 too, in cells and meshes of their own, and each method has one cutoff for them and the slab. Atoms count as bonded within 1.22 times the sum of their covalent radii plus 0.1 Å, and hollows of different stacking aren't told apart. Wavenumbers are with the slab held still, so by the reduced mass the stretch of a bond to one of its atoms is too low, by up to about half where that atom is much the lighter.", "search": "The learned potential PET-MAD relaxed 40 starts, which were made by docking it at random sites. It then tried 16 changes to the lowest. Another learned potential relaxed 96 more starts. DFT relaxed 2 of the proposed structures.", "known_errors": ["Against 9 binding energies of H, O and small molecules on Ru, Rh and Ir, derived from measurements, the mean absolute error was 0.33 eV (29% of the mean size) in rev-vdW-DF2, 0.49 (43%) in r²SCAN+rVV10, 0.33 (29%) in optB88-vdW and 0.29 (25%) in RPBE. In rev-vdW-DF2, all of them were too strong. RPBE's error is mostly that of NH₃ and two alkanes, which it binds too weakly or not at all. In rev-vdW-DF2, 7 differences between them of over 0.2 eV (0.61 on average) were 25% off, and 100% had the right sign. So rev-vdW-DF2 missed our pass mark (0.2 eV and 25%, with differences under 50% off and 85% right in sign). Trends between faces are barely tested. No measured case had a halogen, a precursor or a large ligand, or was on Mo or a compound.", "A random 75 early fragments were searched again, about three times as hard and from another seed. In rev-vdW-DF2 that found a state over 0.1 eV lower (3% of a mean formation energy) in 6 of them, by at most 0.8 eV. The larger ones among them had had about 50 to 65 starts on PET-MAD, where later ones have 112."], "first_starts_that_became_something_else_on_PET-MAD": {"SiH* + I*": 36}, "formation_energy_eV": {"reaction": "SiH4(g) + HI(g) → SiHI* + 2 H2(g)", "rev-vdW-DF2": -2.03, "r²SCAN+rVV10": -1.97, "optB88-vdW": -1.96, "RPBE": -1.16, "range": "0.87 eV, 49% of their mean size (0.07 eV without RPBE)", "signs": "agree"}, "in_rev-vdW-DF2": {"bonded": "Si to 1 Mo and 2 Si; I to 1 Mo", "bonds_to_the_slab_Å": {"Si1–Si(s)": [2.32, 2.88], "Si1–Mo(s)": [2.49], "I3–Mo(s)": [2.89]}, "own_bonds_Å": {"Si1–H2": 1.51, "Si1–I3": 2.83}, "bader_charge_e": -0.28, "bader_charges_e": {"Si1": 0.7, "H2": -0.61, "I3": -0.37}, "work_function_eV": {"clean": 4.45, "with_it": 4.6}, "d_band_centre_of_the_bonded_atoms_when_clean_eV": -0.11, "largest_move_of_a_slab_atom_Å": 0.25, "wavenumbers_cm-1": "35 65 83 115 208 312 395 560 2048", "structure_Å": "Si1 0.00 0.00 1.88; H2 -1.09 0.30 2.88; I3 0.51 -2.65 2.73; Si(s) -1.49 1.65 0.05; Si(s) -0.73 -1.07 -0.04; Mo(s) 1.14 1.12 -0.03; Mo(s) 0.30 -3.41 -0.05"}, "doubts": ["Some of these results are doubtful; see the notes after them."], "notes_on_the_results": {"doubts": ["In DFT 1 of its 2 starts didn't stay whole, and the lowest of those became SiH* + I*, so this minimum may be a high and short-lived one, whose energy is no guide to how strongly the face binds it."]}, "run_times": ["a search for a fragment's poses with the learned potential PET-MAD (87 atoms): 236 s on 16 vCPUs (Intel Xeon).", "relaxations with a learned potential, and not DFT (87 atoms): 13 s on one shared H100.", "rev-vdW-DF2 relaxation of a slab, 3 runs (84 to 87 atoms): 23 to 176 s each on 16 vCPUs (AMD EPYC).", "rev-vdW-DF2 single point on a slab, with a search for lower electronic states, 3 runs (84 to 87 atoms): 35 to 324 s each on 16 vCPUs (AMD EPYC, Intel Xeon).", "r²SCAN+rVV10 single point on a slab, with a search for lower electronic states, 2 runs (84 to 87 atoms): 107 to 251 s each on 16 vCPUs (AMD EPYC, Intel Xeon).", "optB88-vdW single point on a slab, with a search for lower electronic states, 2 runs (84 to 87 atoms): 63 to 124 s each on 16 vCPUs (Intel Xeon).", "RPBE single point on a slab, with a search for lower electronic states, 2 runs (84 to 87 atoms): 101 to 130 s each on 16 vCPUs (Intel Xeon).", "rev-vdW-DF2 force constants of an adsorbate by finite differences in the DFT code (87 atoms): 256 s on 16 vCPUs (AMD EPYC)."]}